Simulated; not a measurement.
{"formula": "MnV2Br6", "space_group": "C2/m", "property": "orbital make-up of the electronic states", "method": {"name": "r²SCAN+U+rVV10 (U = 1.7 eV on Mn and 1 eV on V), with Löwdin's projections of the states", "program": "our DFT code", "known_error": "In our tests on eleven compounds of Cr to Ni, VASP's U, which acts on other orbitals than our DFT code's, gave the d states 1 to 9 points more of the valence edge, in one made the lowest empty state another band's, and moved the d states' centre up by up to 0.4 eV and the anion's p down by up to 0.6 in the five where those were compared, while another choice of orbitals often changes a share by 10 to 60% of itself."}, "notes": ["Our DFT code projects the states on free atoms' orbitals, made orthogonal by Löwdin's method, and our own script averages over energy, so counts and shares are approximate.", "A shell's centre is the mean energy of the middle 80% of its filled states, over all its element's atoms, and its marks are the means around their 10% and 90% points. Its count includes its share of the bonds, so a formally empty shell has one too.", "Energies are from the valence-band top, and states are counted down to −12 eV, or −17 for V 3d and Br 4p. A shell may have gaps between its marks, so its centre is a mean and needn't be a level. Weight in a distant band can pull a mark far out, and the centre too.", "The U lowers the filled states of the shell that it acts on and raises the empty ones, so these figures depend on its size.", "The shares of the highest filled and the lowest empty state are means over any states that are degenerate with them. Those within 0.3 eV can differ, since a flatter band nearby can outweigh that state.", "The rest of the states lies in shells that aren't named, such as most elements' outer s, or in no orbital, as between the atoms. Most metals' empty p shells aren't projected on, so their neighbours' counts and shares take in part of that weight.", "These states are calculated without spin–orbit coupling, which would split Br 4p.", "The remaining notes are on the crystal's structure and ground state.", "In our tests on five chlorides and bromides, the gap in r²SCAN with a U was up to 1.5 eV too narrow.", "r²SCAN+U+rVV10 can choose the wrong magnetic order, or give one to a crystal that really has none."], "values": {"filled_shells": {"Mn 3d": {"electrons_per_atom": 5.2, "centre_eV": -4.11, "lower_mark_eV": -5.1, "upper_mark_eV": -2.0}, "V 3d": {"electrons_per_atom": 3.7, "centre_eV": -0.91, "lower_mark_eV": -3.7, "upper_mark_eV": -0.1}, "Br 4p": {"electrons_per_atom": 5.5, "centre_eV": -3.27, "lower_mark_eV": -4.8, "upper_mark_eV": -1.9}}, "shares_within_0.3_eV_of_the_valence_band_top_percent": {"V 3d": 87, "Br 4p": 12, "the rest": 1}, "shares_within_0.3_eV_of_the_conduction_band_bottom_percent": {"V 3d": 55, "Mn 3d": 30, "Br 4p": 9, "the rest": 6}, "shares_of_the_highest_filled_state_percent": {"V 3d": 82, "Br 4p": 17, "the rest": 1}, "shares_of_the_lowest_empty_state_percent": {"Mn 3d": 87, "Br 4p": 1, "the rest": 12}}, "structure": {"cell": {"a": 14.03, "b": 3.826, "c": 9.072, "beta": 105.92}, "sites": [["Mn", "2a", 0, 0, 0], ["V", "4i", 0.3322, 0, 0.6649], ["Br", "4i", 0.0328, 0, 0.3064], ["Br", "4i", 0.3025, 0, 0.364], ["Br", "4i", 0.3614, 0, 0.9665]], "relaxed_in": "r²SCAN+U+rVV10 (U = 1.7 eV on Mn and 1 eV on V)", "starting_structure": "a calculated one from the Alexandria database"}, "ground_state": {"method": "r²SCAN+U+rVV10", "program": "our DFT code", "energy_above_hull_meV_per_atom": 0, "magnetic_order": "antiferromagnetic"}, "run_times": {"this_property": ["Our DFT code, r²SCAN+U+rVV10 single point with density of states (18 atoms, 7×7×7 k-mesh, 15×15×15 k-mesh for the density of states, spin-polarised): 8.6 min on 16 vCPUs (Intel Xeon)."]}}